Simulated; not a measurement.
{"formula": "SrPdV2O8", "space_group": "P-3m1", "property": "effective masses", "method": {"name": "r²SCAN without spin–orbit coupling or phonons, as the bare bands' conductivity masses, averaged over each edge's carriers at 300 K", "program": "The DFT code and BoltzTraP2 26.3.1"}, "notes": ["A carrier's mass is the harmonic mean over directions.", "The distance to the next band is the least at one k-point, among the states within 0.1 eV of the edge.", "Coordinates of k are in the reciprocal axes of the conventional cell.", "The remaining notes are on the crystal's structure and ground state.", "In our tests on compounds of Rh, Ir, Pd, Pt or Au with oxygen or a halogen, the gap in r²SCAN was typically 30 to 50% narrower than HSE06's, which may itself be too wide."], "caution": "Some of these results are doubtful; see the notes after them.", "structure": {"cell": {"a": 5.498, "c": 6.756}, "sites": [["Sr", "1a", 0, 0, 0], ["Pd", "1b", 0, 0, 0.5], ["V", "2d", "1/3", "2/3", 0.2482], ["O", "2d", "1/3", "2/3", 0.0063], ["O", "6i", 0.1583, 0.8417, 0.3158]], "relaxed_in": "r²SCAN", "starting_structure": "a calculated one from the Alexandria database"}, "values": {"electron_mass_mₑ": 10, "electron_masses_by_direction_mₑ": {"in the ab plane": 9.0, "along c": 15}, "electron_density_of_states_mass_mₑ": 24, "effective_density_of_conduction_states_at_300_K_per_cm3": 3e+21, "conduction_bottom_at": "near k = (0.25, 0.25, 0)", "distance_to_the_next_conduction_band_eV": 0.0, "hole_mass_mₑ": 2.9, "hole_masses_by_direction_mₑ": {"in the ab plane": 2.2, "along c": 6.4}, "hole_density_of_states_mass_mₑ": 6.1, "effective_density_of_valence_states_at_300_K_per_cm3": 3.8e+20, "valence_top_at": "L", "distance_to_the_next_valence_band_eV": 0.07}, "ground_state": {"method": "r²SCAN", "program": "dft", "energy_above_hull_meV_per_atom": 70, "magnetic_order": "none"}, "notes_on_the_results": {"notes": ["HSE06 puts the conduction bottom at K, so the electrons' masses may differ from these.", "The gap of these bands, 1.93 eV, is well under HSE06's with spin–orbit coupling, 3.22, so their edges may be other states than the real ones, or have other shapes."], "on_the_method": {"known_error": "We have no test on bands as narrow as its electrons', whose masses depend strongly on the functional, and whose real carriers often hop as small polarons."}}, "run_times": {"this_property": ["r²SCAN single point with band energies, 2 runs (12 atoms, 72 k-points): 8 s (bands at 1 k-point) and 12 s (bands at 38 k-points) on 4 vCPUs (AMD EPYC).", "r²SCAN single point with band energies, 4 runs (12 atoms, 72 k-points): from 7 s (bands at 232 k-points) to 12 s (bands at 320 k-points) on 16 vCPUs (AMD EPYC), summing to 39 s.", "BoltzTraP2, band interpolation and Boltzmann transport (12 atoms, 6 bands, 491 irreducible k-points): 7 s on 4 vCPUs (AMD EPYC).", "Together these used 12 vCPU-minutes."]}}